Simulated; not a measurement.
{"series": "A molecule breaks one of a surface atom's bonds (the proton's relay: none; the surface: Si₀.₅Ge₀.₅(100)-(2×1), with one F on each dimer atom; the site: 6; the bond: to *Si (a back bond); the atom's end groups: F; the atom's bonds to the solid: 3)", "what_changes": "the etchant", "about": "These values are gathered from the members' own records, and the series may have further members that aren't given here. A pair of members is compared in the methods that have both. The methods disagree on it if two put it in opposite orders, each by more than any stated margin, and it's otherwise too close to tell if one is within that margin. Signs are counted likewise. A percentage is null where the mean size is within the margin. Agreement between methods doesn't show that they're right.", "quantities": [{"quantity": "the reaction energy, in eV", "methods_and_checks": [{"for": ["F₂"], "about": "Plane-wave PAW DFT on slabs in VASP 6.6.1, with no zero-point terms. A learned potential proposed the structures, r²SCAN+rVV10 converged them, and any other method is a single point on those. Where 17 saddles from the same search were set against experiments, mostly for small molecules on silicon and metals, r²SCAN+rVV10's energy from the gas was off by 0.38 eV on average (70% of their mean size), and too low in 16. Against seven measured activation energies of eliminations from silanes, halodisilanes and germanes in the gas, r²SCAN+rVV10 with zero-point terms was off by 0.18 eV on average (8%), and missed our mark on the changes between like reactions (0.28 eV off, or about 100% of their mean size). On those molecules ωB97M-V (7%) and CCSD(T) (5%) met our marks. The highest step of one atom's removal didn't predict the measured activation energies of eight whole etches of Si and SiO₂, and missed our mark. Three of those, all by halogens or their atoms, had a stage for which no path to a stable product was found, and the other five were off by 0.8 eV on average (about 80%). These checks, and any counts of repeated searches, are from calculations in our DFT code, another code. The quickest 26 of 28 steps that were searched afresh in both codes had the same sort of outcome, though in one a search found only a part of the path. Their r²SCAN+rVV10 barriers and other energies differed by a mean 0.018 eV (under 2%), and by at most 0.05 eV but for two reaction energies (0.13 and 0.28 eV), whose searches probably found different products. The other 2 weren't compared. RPBE has no dispersion term, so can put a state that dispersion binds, as it does a large adsorbed molecule, far too high. The methods' agreement is therefore also counted without it."}, {"for": ["HF"], "about": "Plane-wave PAW DFT on slabs in VASP 6.6.1, with no zero-point terms. A learned potential proposed the structures, r²SCAN+rVV10 converged them, and any other method is a single point on those. Where 17 saddles from the same search were set against experiments, mostly for small molecules on silicon and metals, r²SCAN+rVV10's energy from the gas was off by 0.38 eV on average (70% of their mean size), and too low in 16. Against seven measured activation energies of eliminations from silanes, halodisilanes and germanes in the gas, r²SCAN+rVV10 with zero-point terms was off by 0.18 eV on average (8%), and missed our mark on the changes between like reactions (0.28 eV off, or about 100% of their mean size). On those molecules ωB97M-V (7%) and CCSD(T) (5%) met our marks. The highest step of one atom's removal didn't predict the measured activation energies of eight whole etches of Si and SiO₂, and missed our mark. Three of those, all by halogens or their atoms, had a stage for which no path to a stable product was found, and the other five were off by 0.8 eV on average (about 80%). These checks, and any counts of repeated searches, are from calculations in our DFT code, another code. The quickest 26 of 28 steps that were searched afresh in both codes had the same sort of outcome, though in one a search found only a part of the path. Their r²SCAN+rVV10 barriers and other energies differed by a mean 0.018 eV (under 2%), and by at most 0.05 eV but for two reaction energies (0.13 and 0.28 eV), whose searches probably found different products. The other 2 weren't compared. RPBE has no dispersion term, so can put a state that dispersion binds, as it does a large adsorbed molecule, far too high. The methods' agreement is therefore also counted without it. A value “on a cluster” is a hybrid's on the slab, corrected to the named method on a cluster that is cut from it, and so isn't independent of that hybrid's."}], "members": [{"member": "F₂", "note": "Its own record lists a doubt.", "r²SCAN+rVV10": -7.37, "HSE06-D3(BJ)": -7.03, "rev-vdW-DF2": -6.95, "RPBE": -6.3}, {"member": "HF", "note": "Its own record lists a doubt.", "r²SCAN+rVV10": -0.94, "HSE06-D3(BJ)": -0.68, "rev-vdW-DF2": -0.79, "RPBE": -0.39, "ωB97M-V on a cluster": -0.92}], "agreement": {"margin": 0.03, "all methods but RPBE and ωB97M-V on a cluster": {"on_each_member's_sign": {"agree": 2, "disagree": 0}, "on_each_pair's_order": {"agree": 1, "disagree": 0}}, "all methods": {"on_each_member's_sign": {"agree": 2, "disagree": 0}, "on_each_pair's_order": {"agree": 1, "disagree": 0}}, "HSE06-D3(BJ) against r²SCAN+rVV10": {"on_each_member's_sign": {"agree": 2, "disagree": 0}, "on_each_pair's_order": {"agree": 1, "disagree": 0}, "mean_difference": 0.3, "mean_absolute_difference_as_percent_of_the_mean_size": 7.2, "mean_absolute_difference_in_changes_between_members_as_percent_of_their_mean_size": 1.2}, "rev-vdW-DF2 against r²SCAN+rVV10": {"on_each_member's_sign": {"agree": 2, "disagree": 0}, "on_each_pair's_order": {"agree": 1, "disagree": 0}, "mean_difference": 0.285, "mean_absolute_difference_as_percent_of_the_mean_size": 6.9, "mean_absolute_difference_in_changes_between_members_as_percent_of_their_mean_size": 4.2}, "RPBE against r²SCAN+rVV10": {"on_each_member's_sign": {"agree": 2, "disagree": 0}, "on_each_pair's_order": {"agree": 1, "disagree": 0}, "mean_difference": 0.81, "mean_absolute_difference_as_percent_of_the_mean_size": 19.5, "mean_absolute_difference_in_changes_between_members_as_percent_of_their_mean_size": 8.1}}}]}